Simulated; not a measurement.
{"material": "amorphous Si₇₈H₂₂ at 2.140 g/cm³", "nominal_atomic_percent": {"H": 22.0, "Si": 78.0}, "how_its_cells_were_made": "Learned potentials (NEPs) cooled 6 melts of about 118 atoms (starting temperature 2000 to 2300 K) at 4.6 to 290 K/ps, at the stated density. Of several coolings of each, the amorphous one of lowest energy was annealed by the learned potential PET-MAD. The amorphous ones were 6 from NEP89. VASP, in r²SCAN+rVV10 without spin, then relaxed each glass's atoms at 0 K. Springs hindered gas molecules from forming while it was hot. The density is an input. So fast a quench leaves far more dangling bonds than a real film has, and the composition may really crystallise or unmix.", "cell": "Number 2 of 6. One cell's values scatter about the glass's.", "atoms_in_the_cell": {"H": 26, "Si": 92}, "structure": {"method": "A learned potential's quench, last relaxed in r²SCAN+rVV10 by our DFT code.", "cubic_cell_side_angstrom": 12.652, "positions_angstrom": {"H": [[1.42, 8.77, 3.32], [9.8, 0.15, 7.12], [4.89, 1.34, 3.5], [3.05, 0.17, 3.11], [7.37, 2.51, 2.22], [3.75, 8.43, 4.5], [5.56, 2.94, 1.31], [5.99, 3.37, 3.93], [6.05, 0.66, 0.31], [3.45, 2.0, 1.61], [3.75, 6.48, 6.59], [7.75, 11.8, 5.58], [6.74, 6.41, 3.19], [2.27, 10.57, 2.36], [4.04, 7.94, 2.5], [4.22, 11.42, 3.65], [1.4, 6.38, 2.64], [3.35, 5.39, 3.71], [5.27, 4.93, 7.4], [5.43, 9.78, 2.46], [7.47, 12.47, 3.21], [5.1, 11.43, 0.6], [11.39, 9.9, 2.47], [5.87, 5.01, 5.05], [7.94, 3.61, 4.21], [7.22, 2.9, 5.89]], "Si": [[0.36, 0.88, 8.95], [0.91, 9.63, 10.28], [0.08, 12.59, 12.22], [9.94, 11.69, 1.51], [8.2, 11.19, 2.93], [3.75, 11.88, 0.14], [7.19, 1.14, 8.59], [4.45, 11.38, 5.11], [12.56, 6.5, 12.54], [10.49, 11.55, 6.16], [0.94, 3.33, 3.85], [3.04, 9.87, 9.33], [6.01, 7.91, 6.56], [7.09, 9.96, 9.11], [11.41, 9.92, 7.48], [8.3, 4.34, 10.82], [3.03, 4.02, 3.16], [12.34, 12.29, 5.03], [8.03, 8.38, 5.49], [12.5, 4.98, 5.11], [6.08, 11.77, 8.12], [0.39, 10.28, 12.43], [1.53, 1.14, 10.92], [10.3, 6.55, 0.66], [7.63, 7.61, 3.3], [0.78, 6.92, 5.97], [1.83, 6.42, 1.21], [2.41, 10.11, 0.94], [2.5, 6.06, 7.27], [4.16, 9.13, 5.76], [10.4, 5.6, 4.37], [7.59, 11.0, 11.12], [10.71, 4.13, 10.42], [6.45, 5.65, 0.07], [0.51, 0.95, 1.54], [6.39, 1.9, 6.59], [3.08, 0.23, 6.41], [0.53, 7.22, 10.37], [9.38, 3.57, 4.59], [1.61, 3.34, 11.64], [3.07, 4.09, 9.92], [9.61, 6.83, 6.2], [11.47, 6.16, 9.19], [4.74, 2.74, 10.88], [9.65, 3.42, 6.89], [6.17, 5.57, 6.39], [8.3, 5.27, 7.32], [6.98, 2.39, 10.49], [0.5, 8.69, 4.5], [7.1, 0.51, 11.92], [1.11, 1.41, 5.41], [10.46, 2.3, 3.0], [8.68, 2.74, 1.57], [9.09, 0.86, 0.33], [10.65, 0.6, 11.38], [0.71, 2.56, 7.37], [3.74, 0.53, 10.78], [9.66, 7.58, 9.92], [7.17, 9.18, 12.53], [12.23, 11.22, 9.19], [9.4, 9.65, 8.84], [6.4, 12.33, 5.88], [2.8, 4.32, 0.83], [0.74, 10.38, 6.07], [2.81, 0.67, 1.74], [3.52, 8.03, 1.11], [5.0, 3.85, 0.27], [5.32, 7.72, 12.21], [6.2, 7.84, 8.87], [10.7, 10.09, 12.57], [11.48, 0.12, 2.92], [11.01, 9.04, 3.63], [8.64, 4.86, 0.47], [11.56, 7.53, 7.26], [9.88, 7.17, 2.8], [2.35, 9.09, 7.21], [2.73, 3.69, 7.61], [6.86, 9.49, 2.15], [9.4, 1.43, 8.04], [2.65, 6.4, 9.63], [9.24, 10.23, 4.75], [3.8, 12.04, 8.68], [4.28, 7.99, 10.1], [7.86, 6.21, 9.41], [4.16, 2.31, 6.36], [4.68, 2.69, 4.07], [10.09, 11.14, 10.56], [9.31, 8.24, 12.14], [11.02, 1.94, 9.6], [11.8, 4.28, 7.26], [12.21, 4.21, 12.29], [12.31, 3.09, 1.82]]}}, "density": {"method": "It's an input.", "g_per_cm3": 2.14}, "pressure": {"method": "The static pressure at that density, in r²SCAN+rVV10 by our DFT code.", "known_error": "It was within 1.5 GPa of VASP's in 19 films. It depends on the quench, and isn't a prediction of a deposited film's stress.", "gpa": 2.2}, "thermal_conductivity": {"method": "Calculated by the harmonic theory of Allen and Feldman, in r²SCAN+rVV10 without spin, by our plane-wave PAW DFT code. That relaxed the cell's atoms again at its volume, to 0.003 eV/Å, and found its force constants by perturbation theory, at 500 eV and the k-point (¼, ¼, ¼). They were interpolated to 4×4×4 wavevectors. The long-ranged forces of the Born charges are left out in this cell, where the filled and empty levels at that k-point, which may be a defect's, lie within 0.5 eV, and the levels there are smeared by 0.05 eV. A mode's diffusivity sums its couplings to the others by the heat flux, and we gave that sum's delta function a Gaussian's standard deviation of 1.1 meV, which is four spacings of the lower half of the modes. The modes have Bose–Einstein statistics, and the structure is frozen at every temperature. Anharmonicity, the long free paths of sound waves, any electrons' heat and a film's interfaces are left out.", "known_error": "It failed its check, and can read far too low. For 17 films of silicon nitride, silicon and carbon at room temperature, it gave a median 0.7 of the measured value, and 0.4 to 1.0 for eight in ten. It told them apart no better than one constant does. Hydrogenated silicon came out at a third of the measured value, and a bulk diamond-like carbon at under a tenth. Three carbon films read 0.8 to 1.5 at room temperature, and 0.4 to 0.9 at 100 K.", "at_300_k_w_per_m_k": 0.586, "along_x_y_and_z_at_300_k_w_per_m_k": [0.556, 0.676, 0.527], "by_temperature_w_per_m_k": {"100 K": 0.361, "150 K": 0.464, "200 K": 0.525, "250 K": 0.562, "300 K": 0.586, "400 K": 0.613, "500 K": 0.627, "600 K": 0.635}}, "run_times": ["r²SCAN+rVV10 relaxation, perturbation theory and Allen–Feldman sums in our DFT code (118 atoms): 1,569 s on 16 vCPUs (AMD EPYC)."]}